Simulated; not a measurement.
{"material": "amorphous SiO₂/largely crystalline HfO₂ with an oxide layer of Bi", "family": "dipole layers between amorphous silica and largely crystalline hafnia", "design": {"dopant": "Bi", "codopant": null, "share": 50}, "added_cations_1e14_per_cm2": {"Bi": 7.26}, "method": "Learned potentials made this structure. NEP89 quenched the two films, and PET-MAD relaxed them, and then, with every mass set to 25 u, melted the middle of the stack at 5000 K, held it at 3200 K for 4.5 ps, cooled it to 1400 K in 9 ps and then to 100 K, and relaxed it. r²SCAN at 500 eV (PAW, Γ point, dipole correction) then relaxed it for up to 12 steps, towards 0.12 eV/Å. Atoms tagged 0 stayed where the potentials put them, and those tagged 2 moved as one body. The undoped stacks' and crystalline oxides' values were calculated beforehand in the DFT code, with the same PAW files. A threshold shift is the vacuum step of a blank, which is the same stack with a layer of HfO₂, less this stack's.", "check_against_measurements": "This method missed its check: for six elements, differences between mean shifts were 0.32 V off, where 0.25 was allowed and predicting no change gives 0.44. That supports a large change's direction, and not its size. The other quantities are unchecked. No measured shift was compared for Bi.", "limits": "There is no silicon channel, gate metal or fixed charge, and the layer was put at the interface by hand. The potentials have no explicit long-range electrostatics. PET-MAD's energies favour large dipoles more than r²SCAN's do, so it probably exaggerates differences between layers. The slab's free faces can set its gap. The melt's height is fixed by an assumed volume for each oxide, which the added thickness mostly repeats.", "note": "This is one small glass. Its step scatters from glass to glass by 0.6 to 1.2 V, depending on the layer, so only the mean of many is a prediction. A state's shares are as the DFT code divides it among the atoms, and another division would give other shares.", "zero_of_the_shifts": "The blank only adds HfO₂ to HfO₂, which should shift nothing, yet its vacuum step lies 0.26 ± 0.05 V from that of the stack with no layer, for an unknown cause. So the zero of these shifts is unsure by about that much, and those from the blank were mostly more negative than the measured ones.", "threshold_shift_of_all_cells_V": {"mean": -0.673, "standard_error": 0.064, "cells": 128, "mean_from_the_stack_with_no_layer": -0.408}, "r2SCAN": {"vacuum_step_hafnia_less_silica_eV": -0.744, "slab_gap_eV": 3.267, "highest_filled_state_shares": {"Si": 0.0, "O": 0.89, "Hf": 0.04, "Bi": 0.07}, "lowest_empty_state_shares": {"Si": 0.01, "O": 0.44, "Hf": 0.07, "Bi": 0.49}, "threshold_shift_V": -1.278, "largest_force_left_eV_per_angstrom": 0.088, "dopants": {"Bi": {"effective_coordination_number": 3.43, "oxygen_bond_angstrom": 2.143, "share_of_its_oxygens_on_Si": 0.35, "share_of_its_oxygens_on_Hf": 0.65}}, "Si_O_Si_bridges": 42, "oxygens_on_one_Si": 12, "O_O_bonds": 0}, "structure_from_the_learned_potentials": {"cell_angstrom": [10.5, 10.5, 30.0], "elements": "Si O Si O Si O Si Si O O O Si O Si O O O Si O O O O Si O Si O O O O Si O O O O O O Si Si Si Si Si O O O O O Si O O O O O O O O O Si O O O Si Si O O O Si O Si O O Si Si O O Hf Hf O O Hf O Hf O O O O Hf Hf O Hf O Hf O O Hf O O O O O Hf O Hf O O O O Hf O O O O Hf O O Hf O O Hf Hf O O Hf O Hf Hf O Hf O O O Hf O O O Hf O O O O O O Hf Hf O O O O Bi Bi O Bi O O Bi Bi Bi O Bi O O O O O Bi", "tags": "01010000111111011111110110011001001011101000011110000010000101001101001012122112212112211222111221112121111122121111221112221212122122122212122211111111111111111111", "positions_angstrom": [[3.743, 9.258, 7.402], [4.796, 3.228, 11.275], [0.996, 9.025, 6.561], [2.851, 1.594, 10.592], [5.669, 6.847, 7.568], [3.729, 0.395, 7.616], [1.188, 6.043, 6.241], [9.689, 3.949, 6.01], [8.935, 6.746, 13.202], [3.892, 7.536, 11.993], [0.383, 0.767, 12.168], [8.601, 0.261, 9.004], [2.84, 0.182, 12.758], [1.578, 4.384, 10.874], [6.398, 7.084, 8.994], [6.554, 7.896, 12.661], [3.47, 3.816, 13.552], [5.171, 6.996, 12.866], [0.194, 4.64, 10.099], [8.329, 9.111, 8.626], [4.905, 7.2, 14.451], [1.296, 3.302, 12.072], [3.985, 4.706, 6.363], [8.425, 1.372, 12.965], [1.825, 3.631, 13.592], [5.349, 4.508, 5.437], [6.988, 3.467, 7.271], [8.862, 0.294, 10.573], [1.589, 2.326, 14.534], [10.188, 5.199, 8.676], [9.614, 4.097, 7.637], [8.909, 9.357, 12.767], [8.946, 6.193, 8.96], [3.477, 3.138, 6.601], [2.187, 5.556, 11.797], [4.702, 2.614, 8.683], [4.91, 3.891, 12.756], [7.43, 6.317, 17.215], [3.81, 2.8, 10.064], [4.295, 1.884, 7.298], [9.306, 0.336, 12.117], [2.595, 9.152, 6.253], [4.532, 5.652, 7.613], [8.241, 4.316, 5.305], [0.747, 9.041, 8.172], [2.711, 3.977, 9.796], [2.294, 7.165, 11.866], [8.277, 7.757, 10.801], [1.582, 7.523, 10.436], [8.18, 1.117, 6.266], [0.695, 7.567, 5.894], [9.844, 1.242, 8.276], [0.072, 10.287, 6.073], [0.232, 5.026, 5.424], [1.571, 10.011, 10.398], [2.716, 5.594, 5.838], [6.854, 4.629, 6.119], [5.634, 1.477, 6.486], [7.288, 1.22, 8.677], [5.99, 3.078, 13.636], [9.772, 1.103, 6.624], [8.203, 7.912, 12.382], [5.046, 8.304, 7.066], [3.22, 8.6, 8.795], [5.408, 5.428, 12.546], [8.004, 7.547, 9.246], [6.85, 6.189, 6.629], [1.75, 8.774, 9.43], [0.929, 5.877, 7.852], [10.278, 2.436, 5.826], [1.896, 0.607, 11.509], [7.044, 1.832, 7.181], [1.548, 10.235, 18.98], [3.048, 3.135, 22.683], [8.947, 3.51, 17.192], [1.799, 6.627, 24.269], [5.902, 4.882, 24.693], [0.897, 6.652, 19.285], [2.976, 10.221, 20.58], [0.652, 4.878, 24.695], [1.799, 3.13, 24.269], [4.228, 9.217, 16.306], [8.297, 3.129, 22.683], [0.341, 8.656, 17.278], [4.471, 2.942, 18.977], [9.711, 8.378, 23.165], [7.049, 3.13, 24.27], [1.676, 8.476, 20.883], [3.02, 3.085, 20.6], [0.655, 8.378, 24.689], [4.461, 8.382, 23.165], [5.576, 10.131, 22.879], [3.117, 7.945, 18.669], [5.419, 4.793, 19.18], [9.359, 4.95, 20.966], [0.654, 1.38, 24.692], [8.296, 6.633, 22.682], [4.178, 1.422, 21.141], [8.209, 6.531, 18.678], [2.421, 8.5, 16.915], [3.095, 4.883, 24.641], [7.652, 6.678, 20.617], [0.325, 6.626, 22.879], [2.168, 6.726, 16.142], [3.334, 5.364, 18.735], [9.456, 1.421, 21.053], [8.197, 10.18, 20.63], [9.38, 8.312, 20.946], [0.327, 3.13, 22.879], [3.046, 10.129, 22.681], [6.996, 1.306, 20.123], [9.712, 4.878, 23.166], [1.702, 1.376, 20.907], [9.545, 3.114, 19.182], [0.365, 1.399, 19.405], [6.865, 4.699, 20.71], [8.346, 1.383, 24.641], [1.798, 10.128, 24.266], [0.3, 8.576, 19.437], [4.227, 4.784, 21.028], [5.695, 6.63, 19.978], [9.712, 1.38, 23.165], [5.904, 1.38, 24.694], [7.048, 6.631, 24.268], [8.054, 3.126, 20.529], [3.096, 8.38, 24.64], [2.777, 6.672, 20.469], [3.096, 1.382, 24.634], [4.186, 8.445, 20.974], [8.343, 4.881, 24.638], [4.461, 4.881, 23.166], [7.194, 3.446, 18.446], [8.347, 8.38, 24.641], [8.296, 10.132, 22.684], [0.352, 4.761, 19.586], [5.575, 3.13, 22.88], [3.046, 6.63, 22.682], [5.904, 8.383, 24.692], [9.441, 10.207, 19.079], [0.323, 10.129, 22.879], [0.238, 4.664, 17.42], [4.464, 1.38, 23.163], [7.05, 10.13, 24.27], [5.575, 6.632, 22.878], [8.284, 5.234, 16.357], [6.95, 8.693, 20.396], [1.734, 4.879, 20.975], [3.074, 0.869, 14.681], [5.963, 8.804, 15.202], [10.366, 1.636, 17.308], [5.748, 1.443, 18.37], [0.969, 4.802, 14.304], [5.922, 5.767, 17.471], [10.1, 10.413, 16.225], [5.278, 8.442, 18.921], [2.348, 4.742, 16.935], [1.667, 10.137, 15.637], [0.189, 6.768, 14.525], [1.591, 3.095, 19.09], [4.366, 10.482, 19.056], [8.334, 2.477, 15.617], [7.302, 7.787, 16.48], [1.465, 7.695, 13.14], [8.091, 3.266, 13.725]]}, "structure_after_r2SCAN": {"cell_angstrom": [10.5, 10.5, 30.0], "elements": "Si O Si O Si O Si Si O O O Si O Si O O O Si O O O O Si O Si O O O O Si O O O O O O Si Si Si Si Si O O O O O Si O O O O O O O O O Si O O O Si Si O O O Si O Si O O Si Si O O Hf Hf O O Hf O Hf O O O O Hf Hf O Hf O Hf O O Hf O O O O O Hf O Hf O O O O Hf O O O O Hf O O Hf O O Hf Hf O O Hf O Hf Hf O Hf O O O Hf O O O Hf O O O O O O Hf Hf O O O O Bi Bi O Bi O O Bi Bi Bi O Bi O O O O O Bi", "tags": "01010000111111011111110110011001001011101000011110000010000101001101001012122112212112211222111221112121111122121111221112221212122122122212122211111111111111111111", "positions_angstrom": [[3.743, 9.258, 7.402], [4.788, 3.36, 11.249], [0.996, 9.025, 6.561], [2.894, 1.637, 10.624], [5.669, 6.847, 7.568], [3.729, 0.395, 7.616], [1.188, 6.043, 6.241], [9.689, 3.949, 6.01], [8.908, 6.796, 13.211], [3.879, 7.628, 11.969], [0.427, 0.79, 12.159], [8.606, 0.276, 9.027], [2.898, 0.251, 12.787], [1.596, 4.428, 10.856], [6.398, 7.084, 8.994], [6.564, 8.003, 12.556], [3.487, 3.947, 13.543], [5.178, 7.132, 12.839], [0.194, 4.658, 10.1], [8.331, 9.132, 8.637], [4.966, 7.426, 14.416], [1.312, 3.385, 12.077], [3.985, 4.706, 6.363], [8.515, 1.426, 13.054], [1.826, 3.788, 13.586], [5.349, 4.508, 5.437], [6.988, 3.467, 7.271], [8.861, 0.371, 10.595], [1.619, 2.492, 14.532], [10.188, 5.199, 8.676], [9.614, 4.097, 7.637], [8.937, 9.403, 12.756], [8.946, 6.193, 8.96], [3.477, 3.138, 6.601], [2.246, 5.608, 11.74], [4.702, 2.614, 8.683], [4.918, 4.023, 12.731], [7.572, 6.968, 17.107], [3.816, 2.846, 10.061], [4.295, 1.884, 7.298], [9.343, 0.39, 12.138], [2.595, 9.152, 6.253], [4.532, 5.652, 7.613], [8.241, 4.316, 5.305], [0.747, 9.041, 8.172], [2.69, 3.984, 9.752], [2.29, 7.22, 11.844], [8.34, 7.773, 10.787], [1.553, 7.552, 10.419], [8.18, 1.117, 6.266], [0.695, 7.567, 5.894], [9.844, 1.242, 8.276], [0.072, 10.287, 6.073], [0.232, 5.026, 5.424], [1.647, 10.047, 10.395], [2.716, 5.594, 5.838], [6.854, 4.629, 6.119], [5.634, 1.477, 6.486], [7.288, 1.22, 8.677], [6.02, 3.2, 13.583], [9.772, 1.103, 6.624], [8.221, 7.963, 12.362], [5.046, 8.304, 7.066], [3.22, 8.6, 8.795], [5.416, 5.559, 12.546], [8.013, 7.557, 9.248], [6.85, 6.189, 6.629], [1.754, 8.8, 9.432], [0.929, 5.877, 7.852], [10.278, 2.436, 5.826], [1.951, 0.631, 11.532], [7.044, 1.832, 7.181], [1.602, 10.954, 18.932], [3.141, 3.877, 22.563], [9.045, 4.12, 17.067], [1.892, 7.369, 24.149], [5.996, 5.623, 24.573], [1.016, 7.358, 19.162], [3.056, 10.959, 20.468], [0.746, 5.62, 24.576], [1.893, 3.871, 24.149], [4.285, 9.633, 16.086], [8.391, 3.87, 22.564], [0.473, 9.224, 17.226], [4.554, 3.647, 18.818], [9.804, 9.119, 23.045], [7.143, 3.871, 24.15], [1.798, 9.171, 20.776], [3.12, 3.818, 20.48], [0.748, 9.12, 24.57], [4.555, 9.123, 23.045], [5.67, 10.873, 22.76], [3.239, 8.602, 18.547], [5.518, 5.497, 19.04], [9.438, 5.677, 20.846], [0.748, 2.121, 24.572], [8.39, 7.374, 22.563], [4.279, 2.159, 21.01], [8.33, 7.211, 18.572], [2.503, 8.859, 16.748], [3.189, 5.624, 24.521], [7.735, 7.375, 20.508], [0.418, 7.368, 22.76], [2.222, 7.081, 16.02], [3.433, 6.008, 18.604], [9.538, 2.129, 20.927], [8.298, 10.877, 20.508], [9.487, 9.054, 20.84], [0.42, 3.871, 22.759], [3.139, 10.87, 22.562], [7.086, 1.994, 19.994], [9.805, 5.619, 23.046], [1.791, 2.152, 20.787], [9.633, 3.824, 19.07], [0.45, 2.118, 19.294], [6.951, 5.403, 20.574], [8.44, 2.125, 24.521], [1.891, 10.87, 24.146], [0.412, 9.284, 19.345], [4.323, 5.522, 20.902], [5.782, 7.342, 19.822], [9.805, 2.122, 23.046], [5.997, 2.121, 24.575], [7.141, 7.372, 24.148], [8.138, 3.825, 20.416], [3.19, 9.121, 24.52], [2.877, 7.367, 20.354], [3.189, 2.123, 24.514], [4.304, 9.199, 20.831], [8.437, 5.622, 24.518], [4.555, 5.622, 23.046], [7.286, 4.105, 18.324], [8.44, 9.122, 24.521], [8.389, 10.873, 22.564], [0.416, 5.501, 19.464], [5.669, 3.872, 22.761], [3.14, 7.372, 22.563], [5.998, 9.124, 24.572], [9.516, 10.907, 18.918], [0.416, 10.87, 22.76], [0.324, 5.312, 17.286], [4.557, 2.121, 23.044], [7.143, 10.872, 24.15], [5.669, 7.373, 22.758], [8.42, 5.858, 16.269], [7.046, 9.39, 20.298], [1.811, 5.577, 20.841], [3.254, 1.165, 14.612], [6.003, 9.141, 14.977], [10.516, 2.31, 17.201], [5.83, 2.138, 18.249], [0.955, 4.971, 14.249], [6.053, 6.449, 17.336], [10.28, 11.017, 16.17], [5.367, 9.18, 18.82], [2.447, 5.118, 16.927], [1.816, 10.535, 15.598], [0.176, 6.928, 14.555], [1.702, 3.827, 18.926], [4.4, 11.211, 18.903], [8.399, 3.024, 15.536], [7.473, 8.4, 16.302], [1.435, 7.761, 13.083], [8.129, 3.43, 13.536]]}, "run_times": ["melt and quench of 2 cells with the learned potential PET-MAD, 64 runs (164 atoms): 2,056 to 6,137 s each on 4 vCPUs (AMD EPYC, Intel Xeon).", "r²SCAN relaxation, 128 runs (164 atoms): 102 to 1,683 s each on 16 vCPUs (AMD EPYC, Intel Xeon).", "HSE06 single point, 4 runs (164 atoms): 392 to 1,036 s each on 16 vCPUs (AMD EPYC, Intel Xeon)."]}